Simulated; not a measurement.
{"formula": "Ba2InSbO6", "space_group": "Fm-3m", "property": "electronic permittivity and Born charges", "method": {"name": "HSE06 perturbation theory, with the ions held, on the structure from r²SCAN", "program": "dft", "known_error": "In our tests of HSE06 on 19 crystals without moments, the electronic permittivity was typically 2% from the measured one, and at worst 35% too low."}, "notes": ["The indices and the reflectance, at normal incidence, hold well below the gap and above the vibrations, and the polarisability is by Clausius and Mossotti's relation.", "Tensors have x along a and y in the plane of a and b, and a Born tensor is that of the atom at its site's listed position, with a row for each direction of the field.", "The structure's stability wasn't tested in HSE06.", "The values leave out spin–orbit coupling.", "The remaining notes are on the crystal's structure and ground state.", "The gap of an oxide of Zn, Cd, In or tetravalent Sn in r²SCAN is often half the real one."], "values": {"electronic_permittivity": 4.04, "refractive_index": 2.01, "principal_refractive_indices": [2.009, 2.009, 2.009], "birefringence": 0.0, "reflectance_below_the_gap": 0.113, "electronic_polarisability_Å3_per_formula_unit": 17.1, "electronic_permittivity_tensor": [[4.04, 0, 0], [0, 4.04, 0], [0, 0, 4.04]], "born_charges_e": [{"site": "Ba", "mean": 2.74}, {"site": "In", "mean": 3.79}, {"site": "Sb", "mean": 4.88}, {"site": "O", "mean": -2.36, "tensor": [[-3.27, 0, 0], [0, -1.9, 0], [0, 0, -1.9]]}]}, "structure": {"cell": {"a": 8.291}, "sites": [["Ba", "8c", 0.25, 0.25, 0.25], ["In", "4a", 0, 0, 0], ["Sb", "4b", 0.5, 0.5, 0.5], ["O", "24e", 0.26, 0, 0]], "relaxed_in": "r²SCAN", "starting_structure": "a calculated one from the Materials Cloud three-dimensional crystals database, as copied in the data set Massive Atomic Diversity"}, "ground_state": {"method": "r²SCAN", "program": "dft", "energy_above_hull_meV_per_atom": 0, "magnetic_order": "none"}, "run_times": {"this_property": ["HSE06 single point (10 atoms, 3×3×3 k-mesh): 9 s on 16 vCPUs (AMD EPYC).", "HSE06 DFPT permittivity and Born charges with their ground state (10 atoms, 3×3×3 k-mesh, 4×4×4 k-mesh for the field's response in a reduced basis, 2×2×2 k-mesh for the exact exchange in that response): 3.4 min on 16 vCPUs (AMD EPYC).", "Together these used 57 vCPU-minutes."]}}